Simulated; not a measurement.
{"formula": "Ba6Rh2PdAg", "space_group": "R3", "property": "Bader charges", "method": {"name": "r²SCAN, with Bader's analysis of the density", "program": "our DFT code", "known_error": "In our tests on over 100 crystals, our DFT code's and VASP's mean charges of an element differed by 0.01 e in the median, and by about 0.3 e at most, in perchlorates, where our DFT code's match a calculation with all the electrons."}, "notes": ["A Bader charge is not an oxidation state: in a salt it's usually smaller, and in an alloy it also counts how the atoms share the space.", "Our own script averages the atoms' charges, and gives any maximum of the density on a bond between two like atoms of a non-metal or metalloid to those atoms.", "Electrons between the atoms, as in an electride, count as an atom's unless the density has a maximum there."], "structure": {"cell": {"a": 7.94, "c": 21.698}, "sites": [["Ba", "9b", 0.0024, 0.3605, 0], ["Ba", "9b", 0.0106, 0.6213, 0.5038], ["Rh", "3a", 0, 0, 0.2442], ["Rh", "3a", 0, 0, 0.7416], ["Pd", "3a", 0, 0, 0.9346], ["Ag", "3a", 0, 0, 0.4407]], "relaxed_in": "r²SCAN", "starting_structure": "a calculated one from the Alexandria database"}, "values": {"mean_charges_e": {"Ba": 1.03, "Rh": -1.74, "Pd": -1.5, "Ag": -1.21}, "mean_basin_volumes_Å3": {"Ba": 35.6, "Rh": 43.2, "Pd": 44.8, "Ag": 49.7}}, "ground_state": {"method": "r²SCAN", "program": "our DFT code", "energy_above_hull_meV_per_atom": 71, "magnetic_order": "none"}, "run_times": {"this_property": ["Our DFT code, r²SCAN single point with Bader charges (10 atoms, 245 k-points): 21 s on 16 vCPUs (AMD EPYC)."]}}